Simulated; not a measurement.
{"formula": "Ga8As7P", "space_group": "F-43m", "property": "point defect", "of": {"defect": "Mn on Ga's site", "site": ["Ga", "16e", 0.1251, 0.1251, 0.1251]}, "method": {"name": "HSE06 supercell at one k-point, with the atoms held where r²SCAN left them after a search in PBEsol, and corrected for its size", "program": "VASP 6.6.1, with our DFT code for the band gap and the permittivities, and pydefect 0.10.1 for the correction", "known_error": "Twelve levels of V to Ni in five semiconductors, none an oxide or halide, lay 0.2 eV too near the valence band on average and up to 0.75."}, "notes": ["Where Mn has a partly filled d or f shell, its levels are less sure, since its structures and spins are r²SCAN's, and a hybrid too can misplace such a shell.", "Only the nearest neighbours are listed, so longer bonds may be left out.", "The remaining notes are on the crystal's structure and ground state.", "The gap in r²SCAN is typically 20 to 30% too narrow, by our tests."], "caution": "Some of these results are doubtful; see the notes after them.", "structure": {"cell": {"a": 11.278}, "sites": [["Ga", "16e", 0.1251, 0.1251, 0.1251], ["Ga", "16e", 0.6227, 0.6227, 0.6227], ["As", "4a", 0, 0, 0], ["As", "24g", -0.0001, 0.25, 0.25], ["P", "4b", 0.5, 0.5, 0.5]], "relaxed_in": "r²SCAN", "starting_structure": "an ordered model of a disordered alloy, made by putting other elements into a structure from the Materials Project or the Crystallography Open Database and relaxing it with the learned potential PET-OMat"}, "values": {"host_band_gap_eV": 1.49, "stable_charges": [0, -1], "transition_levels": [{"charges": "0/-1", "above_valence_band_eV": null, "below_conduction_band_eV": null}]}, "ground_state": {"method": "r²SCAN", "program": "our DFT code", "energy_above_hull_meV_per_atom": 3, "magnetic_order": "none"}, "notes_on_the_results": {"notes": ["Charges from +4 to −2 were calculated, in a supercell of 64 atoms whose images lie 11.3 Å apart. There, at one mean-value k-point, away from Γ, VASP relaxed 35 defect structures with PBEsol, and then, with r²SCAN, the best at each charge that the defect held. A relaxation stops, often at its first step in the second functional, once it is predicted to gain under 4 meV more in the first or 8 meV in the second, and that gain is counted. One that runs out of steps may have up to 50 meV left. The size correction (after Kumagai and Oba) uses a static permittivity of 13.2. Of two sites it is on the one that is lowest at a charge of +4, by 0.11 eV in PBEsol. Its other charges were started only there, and on another site its levels may differ.", "VASP then ran HSE06 on two of the defect's structures and on the perfect cell, with the atoms held. Those are the states that were stable in r²SCAN or might become so, and the hybrid hasn't tested any other charge. The valence-band top is the perfect cell's highest level, moved by r²SCAN's step from its k-point to the true top, and the gap of 1.5 eV is HSE06's by our DFT code.", "A carrier is widely spread in the hybrid. In so small a cell its exchange with itself and the size correction then make its level too deep, so that isn't settled. In our tests such acceptors came out 0.15 to 0.35 eV deeper than measured.", "As the Fermi level rises through the gap, the defect's charge goes from 0 to −1. (0/−1) isn't settled, and came out 0.28 eV above the valence-band top and 1.21 eV below the conduction-band bottom. No positive state was found to be stable in the gap.", "Counting from the valence-band top, the study from r²SCAN's energies, in the same gap, has (0/−1) at 0.27 eV.", "At a charge of 0, with four unpaired electrons and 88% of the atoms' spin on one Mn, it has 4 As at 2.46 Å, where Ga had 4 As at 2.44 Å. At a charge of −1, with five unpaired electrons and 95% of the atoms' spin on one Mn, it has 4 As at 2.47 Å, where Ga had 4 As at 2.44 Å.", "At a charge of 0 a carrier has a wide orbital, which in so small a cell gains up to 0.09 eV too much by exchange with itself, so it may be bound that much less."]}, "run_times": {"this_property": ["Our DFT code, r²SCAN single point (16 atoms, 3×3×3 k-mesh): 8 s on 4 vCPUs (AMD EPYC).", "Our DFT code, HSE06 single point (16 atoms, 4×4×4 k-mesh): 50 s on 16 vCPUs (AMD EPYC).", "Our DFT code, r²SCAN single point with band energies (16 atoms, 4×4×4 k-mesh, bands at 4 k-points): 12 s on 4 vCPUs (AMD EPYC).", "Our DFT code, r²SCAN DFPT Γ-point phonons, permittivity and Born charges with their ground state (16 atoms, 4×4×4 k-mesh, 7×7×7 k-mesh for the density and further k-points of its own for the field's response): 97 s on 16 vCPUs (AMD EPYC).", "pydefect, finite-size charge corrections, 36 runs: 2 to 3 s each on 4 vCPUs, summing to 76 s.", "Its runs, timed or not, include those on the perfect crystal, and the semilocal search for the defect's structures."]}}